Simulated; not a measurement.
{"formula": "La3Rh3Si2", "space_group": "Pnma", "property": "relaxed structure and formation energy", "method": {"name": "r²SCAN", "program": "dft", "known_error": "On alloys and other crystals with few anions or none in our tests, it missed measured formation enthalpies by 0.05 eV per atom and volumes by 1.5% on average. Its competing phases and elements may have used one too. Put on one zero, their energies agreed within 0.13 meV per atom in nine of ten, but about one magnetic run in fifty ended in another state."}, "notes": ["A learned potential took the relaxation's first steps, and DFT finished it. No distortion of lower symmetry was looked for, except any that an order of spins or orbitals brings, so the crystal may be unstable against one.", "The hull is built from a list of measured and predicted phases of these elements, in the same method. Most of those were relaxed by a learned potential and then loosely by DFT, which in a few left the potential's cell as it was.", "In our tests the cohesive energies of 22 transition metals missed by 0.4 eV per atom on average, and a compound carries its elements' errors in proportion.", "The states at the Fermi level are averaged over about 0.1 eV.", "A label such as La1 counts that element's sites, in the structure's order.", "The formation energy is relative to double hcp La, fcc Rh and diamond Si.", "Our list of phases has no other structure of this formula, so none was compared."], "values": {"formation_energy_eV_per_atom": -0.99, "energy_above_hull_meV_per_atom": 3, "cohesive_energy_eV_per_atom": 5.67, "band_gap_eV": 0.0, "states_at_fermi_level_per_eV_per_atom": 0.56, "unenhanced_sommerfeld_coefficient_mJ_per_K2_per_mol_of_atoms": 1.33, "density_g_per_cm3": 7.46, "volume_Å3_per_atom": 21.76, "magnetic_order": "none", "dimensions_of_bonding": 3, "is_polar": false, "nearest_neighbours_Å": {"Rh–Si": 2.4, "La–Rh": 2.79}, "neighbours": {"La1": "4 Rh (1 at 2.79, 1 at 2.83 and 2 at 3.18 Å, the nearest two 137° apart), 4 Si (2 at 3.20 and 2 at 3.28 Å) and 6 La (2 at 3.67, 2 at 3.92 and 2 at 3.93 Å) [1 more Rh at 3.66 Å]", "La2": "7 Rh at 2.97 to 3.55 Å, 4 Si at 3.16 to 3.37 Å and 4 La at 3.67 to 3.93 Å", "Rh1": "2 Si at 2.61 Å and 6 La (2 at 2.79 to 2.83 and 4 at 3.21 to 3.23 Å)", "Rh2": "3 Si (1 at 2.40, 1 at 2.42 and 1 at 2.44 Å), 1 Rh at 2.94 Å and 6 La at 2.97 to 3.55 Å [2 more Rh at 3.51 Å]", "Si": "4 Rh at 2.40 to 2.61 Å and 6 La at 3.16 to 3.37 Å"}, "shortest_distances_of_other_pairs_Å": {"Si–Si": 3.87}, "lowest_mixture_of_other_formulas": [{"formula": "LaRhSi", "space_group": "P2_13", "share_of_atoms": 0.75, "formation_energy_eV_per_atom": -1.054, "structure_is_from": "the Materials Project"}, {"formula": "LaRh", "space_group": "P6_3/mmc", "share_of_atoms": 0.25, "formation_energy_eV_per_atom": -0.812, "structure_is_from": "Alexandria"}], "energy_above_that_mixture_meV_per_atom": 3}, "structure": {"cell": {"a": 7.846, "b": 14.988, "c": 5.921}, "sites": [["La", "4c", 0.1563, 0.25, 0.1231], ["La", "8d", 0.0236, 0.1077, 0.6504], ["Rh", "4c", 0.318, 0.25, 0.5424], ["Rh", "8d", 0.1539, 0.0379, 0.1044], ["Si", "8d", 0.1341, 0.5931, 0.8604]], "relaxed_in": "r²SCAN", "before_relaxation": {"source": "a calculated one from the Materials Project", "space_group": "Pnma", "cell": {"a": 7.846, "b": 14.973, "c": 5.921}, "sites": [["La", "4c", 0.158, 0.25, 0.1216], ["La", "8d", 0.0247, 0.1076, 0.6499], ["Rh", "4c", 0.3189, 0.25, 0.5439], ["Rh", "8d", 0.1547, 0.0379, 0.1043], ["Si", "8d", 0.1333, 0.5935, 0.8604]]}}, "notes_on_the_results": {"notes": ["The relaxed crystal is itself among the listed phases, one from the Materials Project, and the Materials Project or the COD lists a sample in its space group.", "No lower state came from starting with parallel spins. The first, coarse run had moments, which died in the relaxation."]}, "run_times": {"relaxation_and_ground_state": ["The learned potential PET-MAD, first guess at the structure, which DFT may not use (32 atoms): 14 s on 4 vCPUs (AMD EPYC).", "r²SCAN single point, 5 runs (32 atoms): from 12 s (48 k-points, light settings) to 43 s (48 k-points, spin-polarised, light settings) on 16 vCPUs (AMD EPYC), summing to 2.8 min.", "r²SCAN relaxation, 2 runs (32 atoms, 60 k-points, spin-polarised, 6 steps): 98 s to 2.0 min each on 16 vCPUs (AMD EPYC).", "r²SCAN single point with band energies (32 atoms, 64 k-points, bands at 84 k-points): 56 s on 16 vCPUs (AMD EPYC).", "Together these used 2.0 vCPU-hours."]}}